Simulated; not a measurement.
{"formula": "NiHg4", "space_group": "Im-3m", "property": "optical response and colour of a metal", "method": {"name": "r²SCAN", "program": "dft", "known_error": "In our tests on 21 metals, its reflectance near 633 nm missed the measured one by 4 percentage points in the median, but by 19 to 28 in copper, TiN and AuAl₂, and in an earlier test by 38 in VN."}, "notes": ["The spectrum is that of independent particles, without local fields or spin–orbit coupling. The free electrons' damping isn't calculated, but taken as 0.1 eV. The transitions between bands are smeared by 0.1 eV, and their lifetimes, which would smooth peaks and dips, are left out.", "A reflectance is a flat surface's at normal incidence, and the colour is that of its mirror reflection in daylight. They and ε are means over polarisations. The film is free-standing and has that mean ε, and the sunlight is AM1.5G. The sphere is far smaller than the wavelength, and a value for a range is a mean over photon energy.", "The lowest plasmon is taken as the first energy at which ε₁ rises through zero with an ε₂ under 2, or under 5 if that zero is sharp. The strongest peak of energy loss can lie far higher. Over 8 eV ε₁ often grazes zero, so the plasmon can be many eV wide, and another zero could have counted. Its energy hasn't been tested against measurement."], "structure": {"cell": {"a": 6.075}, "sites": [["Ni", "2a", 0, 0, 0], ["Hg", "8c", 0.25, 0.25, 0.25]], "relaxed_in": "r²SCAN", "starting_structure": "a calculated one from the Materials Project"}, "values": {"unscreened_plasma_energy_of_free_electrons_eV": 3.72, "lowest_plasmon_eV": 8.93, "interband_onset_eV": null, "reflectance_percent": {"450 nm": 57, "550 nm": 55, "633 nm": 61, "650 nm": 61}, "permittivity_at_633_nm": {"ε1": -6.9, "ε2": 19}, "interband_ε2": {"0.5 eV": 24, "0.75 eV": 41, "1 eV": 63, "1.25 eV": 64, "1.5 eV": 31, "2 eV": 19, "3 eV": 13, "5 eV": 3.6}, "plasmonic_quality_−ε1/ε2_at_633_nm": 0.36, "colour_CIELAB": {"L*": 80, "a*": 3, "b*": 1, "C*": 3}, "sunlight_absorbed_by_an_opaque_piece_percent": 36, "daylight_through_a_10_nm_film_percent": 25, "absorption_of_a_small_sphere_in_water_um2_per_um3": {"400 to 700 nm": 17, "700 to 1350 nm": 3.5}, "mean_interband_ε2_from_800_to_2500_nm": 48}, "ground_state": {"method": "r²SCAN", "program": "dft", "energy_above_hull_meV_per_atom": 0, "magnetic_order": "none"}, "notes_on_the_results": {"notes": ["The mean ε₁ first rises through zero at 0.48 eV, but with an ε₂ of 35 that is too damped to count as a plasmon. The lowest zero that is sharp, or has little loss, is the plasmon at 8.93 eV.", "Up to 8 eV, the mean ε₂ of the transitions between bands has a local peak of 65 at 1.1 eV. It is already over 1 at 0.3 eV, the lowest energy that is looked at, so no onset is given. A clear window, in which it stays under 1 just above the plasmon, is looked for only where the plasmon lies under 5 eV.", "The absorption of a small sphere of it in water has no strong, clear peak between 0.5 and 5 eV, but rises to 146 μm² per μm³ by 5 eV. The sphere's plasmon needs ε₁ near −3.5 and a small ε₂."]}, "run_times": {"this_property": ["r²SCAN single point with independent-particle optics (5 atoms, 8×8×8 k-mesh, 38 empty bands): 4.4 min on 4 vCPUs (AMD EPYC)."]}}